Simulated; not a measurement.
{"formula": "BaCuSeF", "space_group": "P4/nmm", "property": "an insulator's quasiparticle gap, as photoemission measures it", "method": {"name": "G₀W₀, starting from the crystal as relaxed in r²SCAN", "program": "dft", "settings": {"start": "r²SCAN"}, "as_run": ["G₀W₀ from r²SCAN, by the DFT code, on the structure that r²SCAN relaxed in the DFT code, with the screening's full dependence on frequency and without spin–orbit coupling or phonons."], "by_quantity": ["band gap, least direct gap: G₀W₀ from r²SCAN"], "in_general": "One step of many-body perturbation theory corrects a starting functional's band edges for screened exchange and correlation. Excitons, phonons and spin–orbit coupling, which usually lower absorption edges, are left out. Started from r²SCAN it averaged 0.1 eV above 24 simple solids' measured gaps, and started from HSE06 0.3, scattering by 0.2. Those tests extrapolated the basis, where this calculation takes the DFT code's correction for it, and their errors needn't hold where compact d or f levels form a band edge. The DFT code calculates the quasiparticle levels. Our own scripts extrapolate them in k-points, apply the DFT code's correction for the incomplete basis, interpolate the corrections onto the crystal's denser bands, and for heavy atoms may estimate spin–orbit coupling from its effect in r²SCAN."}, "notes": ["G₀W₀ from r²SCAN, by the DFT code, on the structure that r²SCAN relaxed in the DFT code, with the screening's full dependence on frequency and without spin–orbit coupling or phonons."], "caution": "Some of these results are doubtful; see the notes after them.", "values": {"band_gap_by_G₀W₀_from_r²SCAN_in_eV": 2.91, "least_direct_gap_by_G₀W₀_from_r²SCAN_in_eV": 2.91, "excess_of_the_least_direct_gap_over_the_band_gap_by_G₀W₀_from_r²SCAN_in_eV": 0}, "structure": {"origin_choice": 2, "cell": {"a": 4.221, "c": 9.17}, "sites": [["Ba", "2c", 0.25, 0.25, 0.3288], ["Cu", "2a", 0.75, 0.25, 0], ["Se", "2c", 0.25, 0.25, 0.8483], ["F", "2b", 0.75, 0.25, 0.5]], "relaxed_in": "r²SCAN", "starting_structure": "a calculated one from the Materials Project"}, "notes_on_the_results": {"notes": ["Band gap by G₀W₀: 2.91 eV, direct, at Γ. Other k-points, in another valley or along a flat band, lie so near an edge in energy that whether the gap is direct is too close to tell. Taken at face value, the valence band is 0.01 eV lower at Z than at Γ.", "In r²SCAN, G₀W₀'s two edge states lie 1.73 eV apart. With bare exact exchange in place of r²SCAN's exchange and correlation they would lie 10.2 eV apart, so screening takes back 7.3 eV. The quasiparticles' weights Z are 0.73 at the top and 0.80 at the bottom.", "Convergence: 50 k-points, with the screening and the empty bands cut off at 100 eV, give an unconverged 2.40 eV between the final edge states. Extrapolating the mesh, from 16 and 50 points, changes that by +0.02 eV. The DFT code's own correction for the incomplete basis, taken from two further runs on that finer mesh, one without it and one with it and with the program's own choice of bands and screening cutoff, changes those states' separation by +0.49 eV. The numerical error is about ±0.25 eV, mostly from the basis. That error's share from the basis isn't measured for this crystal, but is taken as 40% of the correction, and at least 0.25 eV.", "The compact d levels of Cu converge very slowly with the basis in GW, so where they form a band edge, the gap rests on the DFT code's correction for that basis, and may be off by a few tenths of an eV. Spin–orbit coupling narrows r²SCAN's gap by 0.05 eV."], "on_the_method": {"caveats": ["The compact d levels of Cu converge very slowly with the basis in GW, so where they form a band edge, the gap rests on the DFT code's correction for that basis, and may be off by a few tenths of an eV.", "The numerical error is about ±0.25 eV, mostly from the basis. That error's share from the basis isn't measured for this crystal, but is taken as 40% of the correction, and at least 0.25 eV."], "uncertainty_of_the_calculation": {"band gap": "0.25 eV"}}}, "run_times": {"this_calculation": ["G₀W₀@r²SCAN quasiparticle energies with their ground state, 2 runs (8 atoms, 423 bands, 100 eV screening cutoff): 18 s (16 k-points) and 41 s (50 k-points) on 4 vCPUs (AMD EPYC).", "G₀W₀@r²SCAN quasiparticle energies without the basis correction, with their ground state (8 atoms, 50 k-points, 423 bands, 100 eV screening cutoff): 47 s on 4 vCPUs (Intel Xeon).", "G₀W₀@r²SCAN quasiparticle energies with the basis correction, with their ground state (8 atoms, 50 k-points, 279 bands, 100 eV screening cutoff): 47 s on 4 vCPUs (Intel Xeon).", "r²SCAN single point with band energies (8 atoms, 64 k-points, bands at 13 k-points): 9 s on 4 vCPUs (Intel Xeon Platinum 8488C).", "r²SCAN+SOC single point with band energies (8 atoms, 64 k-points, with a search for the band edges over many further k-points): 13 s on 16 vCPUs (AMD EPYC).", "Together these used 14 vCPU-minutes."]}}